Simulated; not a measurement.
{"film": "amorphous In–Ga–Zn oxide (In:Ga:Zn = 2:1:1)", "defect": "one H in an oxygen vacancy", "method": "Plane-wave PAW DFT in VASP 6.6.1, with the potentials In_d, Ga_d_GW, Zn, O and H, at 450 eV, in a periodic amorphous cell of about 72 metal atoms, made self-consistent at the one k-point (¼, ¼, ¼). Each run begins with a rough one in PBEsol, which in a charged cell gives a BRMIX warning, as it starts from neutral atoms. Every run is a single point at a structure that r²SCAN relaxed in our DFT code, in a cell that a learned potential had quenched. A defect's structure is a minimum from a search about one site. It needn't be the lowest there, nor its charge the stable one. The cell has one defect for about 100 O, and a uniform background cancels any charge. Its O are matched to the perfect film's by the least movement, which also names any vacant site, and a distance from the defect is from the nearest of that site and its H. r²SCAN and LAK are meta-GGAs, and HSE06 is a screened hybrid. A shift is a core electron's binding energy, as XPS sees it, less its element's mean in the perfect cell. An initial-state shift has no hole, and is that of the depth of r²SCAN's 1s level, for the metals too. A shift with the hole comes from the cost in total energy of taking an electron from one atom's O 1s, In 3d, Ga 2p or Zn 2p shell and out of the cell, while the valence electrons relax, without spin, and the atoms and the other core electrons are held. That cost less the 1s level's depth is set against its mean over eight O, or two atoms of that metal, drawn at random from the perfect cell, and the difference is added to the initial-state shift. A defect's cell is aligned with the perfect one on the levels of the half of the atoms that lie furthest from the defect. The atoms described are any hydroxyl's O, the nearest metal to any H on metal and, where electrons are trapped, the nearby metal or pair of metals whose spheres gain most s electrons in r²SCAN. Beside an H, those must also match the metals that hold the electrons in our DFT code. If that leaves no O or no metal, the most changed one is added, which is that within 4 Å whose 1s level the defect moves most, up or down. In, Ga and Zn count as bonded to O within 2.65, 2.35 and 2.5 Å, and to H within 2.45, 2.2 and 2.25, and H to O within 1.3.", "film's_making": "The film is modelled by 8 cubic, periodic and stoichiometric cells of 171 atoms, with no surface and no hydrogen of their own. A learned potential cooled each from a melt, at 10 K/ps from 1,900 to 700 K, at no pressure. r²SCAN relaxed the cells to zero pressure, though a cube keeps a shear stress of about 1 GPa, and aged them: it put a vacancy (neutral, and +2) or a proton at each O, or a hydride beside each metal atom, relaxed, undid that and relaxed again, and kept any form that was over 0.04 eV lower with no O–O or metal–metal bond. A wider search can still find lower ones. A sputtered or ALD film isn't made so, and its structure may differ.", "known_errors": "An initial-state shift can have the wrong sign beside a defect: in our first 450 or so defects, r²SCAN's hole added 0.4 to 1.0 eV at a hydroxyl, and took 0.3 to 1.0 eV from a metal with trapped electrons, 0.2 ± 0.1 from a hydride's metal and 0.1 ± 0.2 from an O beside a vacancy. Beside a charged defect that was alone, with no free carriers, the shifts would be roughly 0.2 eV higher for each positive charge and lower for each negative one, which can be 100% of them, and that isn't added. The few drawn atoms leave the zero of the shifts with a hole unsure by about 0.04 eV, or 8% of a shift of 0.5 eV. In five defects' cells, a cutoff of 600 eV or four k-points moved r²SCAN's shifts by at most 0.01 eV, or 2% of their mean size. Between gases, such shifts were within about 5% of those of PySCF with all electrons, though each metal had only two or three gases. No larger cell was tried, and no second code has repeated a film.", "lab_check": "Against hydroxyls' measured O 1s shifts in eight crystalline hydroxides and oxyhydroxides, r²SCAN's were 14% (0.16 eV) off on average, mostly too small, which passes our bar of 25%. LAK's and HSE06's were 12% off. In amorphous InGaZnO₄, ZnGa₂O₄ and ZnAl₂O₄, seven separations of O 1s from a metal's line, less the same in that metal's own oxide, were 92% (0.23 eV) off in r²SCAN, which misses that bar, though the sources themselves scatter by 0.1 to 0.3 eV. The shifts of metal–metal bonds in GaSe and InSe had the right sign and were 33% too small, but are too few for a test. No shift at a vacancy or a hydride was checked.", "series": "XPS shifts: single H atoms in oxygen vacancies in amorphous In–Ga–Zn oxide (In:Ga:Zn = 2:1:1)", "cell": {"name": "cell 2, site 152", "atoms_with_no_defect": "In36 Ga18 Zn18 O99", "side_Å": 13.01, "film's_density_g/cm³": 6.1}, "charge": "−1", "hydrogen_is": "H on metal", "metals_about_the_vacant_site_in_the_perfect_film": "InGa2", "atoms_within_4_Å_of_the_defect_or_described_below,_by_their_numbers_in_this_cell,_xyz_in_Å": "the vacant site: -0.15 -0.18 -0.07; H 170: 0.00 0.00 0.00; Ga 49: 0.51 1.12 -1.16; In 16: -1.05 1.05 1.38; O 124: -2.57 -0.01 0.45; O 158: 2.26 0.95 -0.61; O 128: -0.44 2.57 -0.44; Ga 43: -2.29 -1.80 0.03; O 131: -0.98 -2.76 0.93; O 114: 0.59 -2.31 -1.94; O 140: -0.03 0.80 -2.87; In 30: 2.90 -0.64 0.64; O 79: 0.43 2.20 2.30; O 134: -0.93 -0.31 3.08; Zn 69: -0.16 -2.04 2.63; O 145: 2.18 -0.08 2.55; O 153: 2.31 -2.63 0.62; In 28: -3.05 0.70 -2.07; O 89: -2.51 -2.46 -1.65; In 25: 0.59 -3.74 -0.29; In 3: 0.98 -0.95 -3.47; In 35: 0.84 3.71 0.87", "about_this_form": ["A wider search in r²SCAN has since found a lower form at this site and charge.", "In r²SCAN this form's highest filled level lies over the conduction edge or within 0.3 eV of it, so in a larger cell the band may take its electrons.", "Its H is bonded as at charge +1, and metals nearby trap the two further electrons. Except in Ga-rich films with no In, such forms nearly always lie over their site's form at +1 in HSE06, even with the Fermi level at the conduction edge.", "The film doesn't go back once this defect is undone, so its changes include a lasting rearrangement."], "atoms": [{"line": "O 1s of atom 114", "is": "the most changed O within 4 Å", "neighbours_(and_how_many_O_each_metal_has)": "In at 2.08 Å (5 O), In at 2.16 Å (6 O), In at 2.19 Å (6 O)", "from_the_defect_Å": 2.93, "in_the_perfect_film": "Ga at 1.97 Å (4 O), In at 2.19 Å (5 O), In at 2.24 Å (6 O), In at 2.34 Å (6 O)", "moved_from_there_Å": 0.22, "initial-state_shift_in_r²SCAN_eV": -0.64, "of_which_the_change_from_the_perfect_film_eV": -0.82, "shift_with_the_hole_eV": {"r²SCAN": -0.9, "LAK": -0.88, "HSE06": -0.91}}, {"line": "Ga 2p of atom 49", "is": "the nearest metal to an H on metal", "neighbours": "O at 1.82, 1.85 and 1.88 Å; H at 1.69 Å; nearest metal In at 2.98 Å", "from_the_defect_Å": 1.69, "in_the_perfect_film": "O at 1.81, 1.84, 1.87 and 1.88 Å; nearest metal In at 3.08 Å", "moved_from_there_Å": 0.09, "initial-state_shift_in_r²SCAN_eV": 0.51, "of_which_the_change_from_the_perfect_film_eV": 0.44, "shift_with_the_hole_eV": {"r²SCAN": 0.29, "LAK": 0.28, "HSE06": 0.31}}, {"line": "In 3d of atom 28", "is": "a metal with a share of the trapped electrons", "neighbours": "O at 2.17 and 2.23 Å; nearest metal Ga at 3.01 Å", "from_the_defect_Å": 3.64, "in_the_perfect_film": "O at 2.06, 2.09, 2.16, 2.20 and 2.28 Å; nearest metal Zn at 3.08 Å", "moved_from_there_Å": 1.9, "s_electrons_gained_in_r²SCAN": 0.34, "initial-state_shift_in_r²SCAN_eV": 0.22, "of_which_the_change_from_the_perfect_film_eV": -0.09, "shift_with_the_hole_eV": {"r²SCAN": -0.81, "LAK": -0.81, "HSE06": -0.94}}], "other_atoms_within_4_Å": {"columns": "the atom (and its neighbours), its distance from the defect in Å, its initial-state shift in r²SCAN, and the change in that from the perfect film, in eV", "rows": ["In 16 (5 O and 1 H, was 6 O) 2.03 0.60 0.55", "O 124 (InGaZn, was In2Zn) 2.48 0.47 0.51", "O 158 (In2Ga) 2.53 0.08 0.17", "O 128 (In3Ga) 2.64 0.45 0.00", "Ga 43 (4 O) 2.68 0.43 0.22", "O 131 (In2GaZn) 2.89 0.54 0.17", "O 140 (InGaZn) 2.97 0.28 0.16", "In 30 (5 O) 3.04 0.18 0.02", "O 79 (In2GaZn) 3.21 0.07 0.18", "O 134 (In3Zn) 3.23 0.30 0.15", "Zn 69 (4 O) 3.27 0.38 0.19", "O 145 (InGa2) 3.36 0.23 0.09", "O 153 (In4) 3.54 0.10 0.02", "O 89 (InGa2) 3.64 0.17 0.27", "In 25 (6 O) 3.64 -0.31 -0.20", "In 3 (5 O) 3.66 -0.02 -0.24", "In 35 (5 O) 3.90 -0.21 0.03"]}, "initial-state_shifts_in_r²SCAN_of_the_cell's_98_O": {"mean_change_from_the_perfect_film_of_the_11_within_4_Å_eV": 0.08, "greatest_eV": {"here": 0.93, "at_the_same_sites_in_the_perfect_film": 1.22}, "number_over_+0.8_eV": {"here": 1, "at_the_same_sites_in_the_perfect_film": 1}}, "rough_addition_to_the_shifts_beside_the_defect_if_it_were_alone,_with_no_background_or_free_carriers,_as_a_point_charge_in_the_film's_calculated_static_permittivity_eV": -0.19, "mean_seconds_for_one_hole_on_16_vCPUs,_with_the_last_two_starting_from_r²SCAN's_orbitals": {"the start in PBEsol": 261, "r²SCAN": 417, "LAK": 616, "HSE06": 2720}, "run_times": ["r²SCAN ground state, with core levels and field gradients, in VASP, 2 runs (171 atoms): 487 to 619 s each on 16 vCPUs (AMD EPYC).", "single points with a core hole in r²SCAN, then LAK, then HSE06, in VASP, 3 runs (171 atoms): 3,749 to 4,227 s each on 16 vCPUs (AMD EPYC, Intel Xeon).", "LAK ground state, with core levels and field gradients, in VASP (171 atoms): 750 s on 16 vCPUs (AMD EPYC).", "HSE06 ground state, with core levels and field gradients, in VASP (171 atoms): 4,275 s on 16 vCPUs (Intel Xeon)."]}